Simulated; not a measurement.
{"series": "Wet etching by H₃PO₄, with 1 further water molecule: Ga(OH)₂(H₂O) bound to an element of group V", "what_changes": "the group that leaves", "about": "These values are gathered from the members' own records, and the series may have further members that aren't given here. A pair of members is compared in the methods that have both. The methods disagree on it if two put it in opposite orders, each by more than any stated margin, and it's otherwise too close to tell if one is within that margin. Signs are counted likewise. A percentage is null where the mean size is within the margin. Agreement between methods doesn't show that they're right.", "quantities": [{"quantity": "the free-energy barrier at 25 °C, in kJ/mol, as the largest rise from the separate reactants, their complex or an intermediate", "methods_and_checks": ["Each cluster is a free molecule, whose name gives the bond that breaks after a dash, or as atoms 1 and 2 of its SMILES, and one step's rate isn't a film's etch rate. The functionals' values are def2-TZVPD single points by PySCF 2.15.1, in SMD water unless another continuum is named, on B3LYP-D4's structures, which a learned potential proposed, and with B3LYP-D4's vibrations. Any CCSD(T) is Psi4 1.11's DLPNO, with MP2's correction to the basis limit and ωB97M-V's solvation. The separate reactants are the cluster alone, and the etchant with its waters, each at 1 mol/L but for water, which is pure. Every method's barrier is along the path whose top is the lowest found by ωB97M-V, though it may start from a minimum beside that path, and every method's highest free energy is on that same path, which needn't be the lowest by the other methods. These calculations missed their check against measurements. ωB97M-V's barriers are 13 kJ/mol (17%) off on average for molecules in water, and order 49 of 53 clearly different pairs rightly, but its differences are about as far off as the measured ones are large. Against films' etch rates it's 27 kJ/mol (30%) off for Si, Ge and their compounds, and 44 (54%) too low for metals' oxides. It orders only 24 of 35 clear pairs of films rightly, and wrongly makes nitride faster than silica in dilute HF, and Ge slower than Si in H₂O₂.", "A metal starts with at most four neighbours here, fewer than it has in many solids, and so may react far more easily than its film. Its levels include its uptake of water, which is taken to be fast, so they aren't like for like with a nonmetal's. It can take up only the case's own few waters, which it shares with any second metal, so it may still have too few."], "members": [{"member": "Ga(OH)₂(H₂O)–PH₂", "note": "Binding first.", "ωB97M-V": 63.5, "PBE0-D3(BJ)": 50.7, "r²SCAN-D4": 45.5, "LC-ωPBE-D3(BJ)": 46.8, "ωB97M-V in C-PCM": 59.6}, {"member": "Ga(OH)₂(H₂O)–AsH₂", "note": "Binding first. Its record lists a doubt.", "ωB97M-V": 67.3, "PBE0-D3(BJ)": 56.4, "r²SCAN-D4": 52.8, "LC-ωPBE-D3(BJ)": 49.1, "ωB97M-V in C-PCM": 74.4}], "agreement": {"margin": 4.0, "all methods": {"on_each_member's_sign": {"agree": 2, "disagree": 0}, "on_each_pair's_order": {"agree": 0, "disagree": 0, "too_close_to_tell": 1}}, "PBE0-D3(BJ) against ωB97M-V": {"on_each_member's_sign": {"agree": 2, "disagree": 0}, "on_each_pair's_order": {"agree": 0, "disagree": 0, "too_close_to_tell": 1}, "mean_difference": -11.8, "mean_absolute_difference_as_percent_of_the_mean_size": 18.1, "mean_absolute_difference_in_changes_between_members_as_percent_of_their_mean_size": null}, "r²SCAN-D4 against ωB97M-V": {"on_each_member's_sign": {"agree": 2, "disagree": 0}, "on_each_pair's_order": {"agree": 0, "disagree": 0, "too_close_to_tell": 1}, "mean_difference": -16.2, "mean_absolute_difference_as_percent_of_the_mean_size": 24.8, "mean_absolute_difference_in_changes_between_members_as_percent_of_their_mean_size": null}, "LC-ωPBE-D3(BJ) against ωB97M-V": {"on_each_member's_sign": {"agree": 2, "disagree": 0}, "on_each_pair's_order": {"agree": 0, "disagree": 0, "too_close_to_tell": 1}, "mean_difference": -17.4, "mean_absolute_difference_as_percent_of_the_mean_size": 26.7, "mean_absolute_difference_in_changes_between_members_as_percent_of_their_mean_size": null}, "ωB97M-V in C-PCM against ωB97M-V": {"on_each_member's_sign": {"agree": 2, "disagree": 0}, "on_each_pair's_order": {"agree": 0, "disagree": 0, "too_close_to_tell": 1}, "mean_difference": 1.6, "mean_absolute_difference_as_percent_of_the_mean_size": 8.4, "mean_absolute_difference_in_changes_between_members_as_percent_of_their_mean_size": null}}}, {"quantity": "the path's highest free energy above the separate reactants at 25 °C, in kJ/mol", "methods_and_checks": ["Each cluster is a free molecule, whose name gives the bond that breaks after a dash, or as atoms 1 and 2 of its SMILES, and one step's rate isn't a film's etch rate. The functionals' values are def2-TZVPD single points by PySCF 2.15.1, in SMD water unless another continuum is named, on B3LYP-D4's structures, which a learned potential proposed, and with B3LYP-D4's vibrations. Any CCSD(T) is Psi4 1.11's DLPNO, with MP2's correction to the basis limit and ωB97M-V's solvation. The separate reactants are the cluster alone, and the etchant with its waters, each at 1 mol/L but for water, which is pure. Every method's barrier is along the path whose top is the lowest found by ωB97M-V, though it may start from a minimum beside that path, and every method's highest free energy is on that same path, which needn't be the lowest by the other methods. These calculations missed their check against measurements. ωB97M-V's barriers are 13 kJ/mol (17%) off on average for molecules in water, and order 49 of 53 clearly different pairs rightly, but its differences are about as far off as the measured ones are large. Against films' etch rates it's 27 kJ/mol (30%) off for Si, Ge and their compounds, and 44 (54%) too low for metals' oxides. It orders only 24 of 35 clear pairs of films rightly, and wrongly makes nitride faster than silica in dilute HF, and Ge slower than Si in H₂O₂.", "A metal starts with at most four neighbours here, fewer than it has in many solids, and so may react far more easily than its film. Its levels include its uptake of water, which is taken to be fast, so they aren't like for like with a nonmetal's. It can take up only the case's own few waters, which it shares with any second metal, so it may still have too few."], "members": [{"member": "Ga(OH)₂(H₂O)–PH₂", "ωB97M-V": 24.5, "PBE0-D3(BJ)": 2.5, "r²SCAN-D4": -1.5, "LC-ωPBE-D3(BJ)": 7.1, "ωB97M-V in C-PCM": 17.9}, {"member": "Ga(OH)₂(H₂O)–AsH₂", "ωB97M-V": 30.2, "PBE0-D3(BJ)": 9.8, "r²SCAN-D4": 7.4, "LC-ωPBE-D3(BJ)": 11.5, "ωB97M-V in C-PCM": 36.6}], "agreement": {"margin": 4.0, "all methods": {"on_each_member's_sign": {"agree": 1, "disagree": 0, "too_close_to_tell": 1}, "on_each_pair's_order": {"agree": 1, "disagree": 0}}, "PBE0-D3(BJ) against ωB97M-V": {"on_each_member's_sign": {"agree": 1, "disagree": 0, "too_close_to_tell": 1}, "on_each_pair's_order": {"agree": 1, "disagree": 0}, "mean_difference": -21.2, "mean_absolute_difference_as_percent_of_the_mean_size": 77.5, "mean_absolute_difference_in_changes_between_members_as_percent_of_their_mean_size": 28.1}, "r²SCAN-D4 against ωB97M-V": {"on_each_member's_sign": {"agree": 1, "disagree": 0, "too_close_to_tell": 1}, "on_each_pair's_order": {"agree": 1, "disagree": 0}, "mean_difference": -24.4, "mean_absolute_difference_as_percent_of_the_mean_size": 89.2, "mean_absolute_difference_in_changes_between_members_as_percent_of_their_mean_size": 56.1}, "LC-ωPBE-D3(BJ) against ωB97M-V": {"on_each_member's_sign": {"agree": 2, "disagree": 0}, "on_each_pair's_order": {"agree": 1, "disagree": 0}, "mean_difference": -18.0, "mean_absolute_difference_as_percent_of_the_mean_size": 66.0, "mean_absolute_difference_in_changes_between_members_as_percent_of_their_mean_size": 22.8}, "ωB97M-V in C-PCM against ωB97M-V": {"on_each_member's_sign": {"agree": 2, "disagree": 0}, "on_each_pair's_order": {"agree": 1, "disagree": 0}, "mean_difference": -0.1, "mean_absolute_difference_as_percent_of_the_mean_size": 23.8, "mean_absolute_difference_in_changes_between_members_as_percent_of_their_mean_size": 228.1}}}, {"quantity": "the free energy of the whole reaction with the neutral reagent, between separate molecules with no explicit water at 25 °C, in kJ/mol", "methods_and_checks": ["Each cluster is a free molecule, whose name gives the bond that breaks after a dash, or as atoms 1 and 2 of its SMILES, and one step's rate isn't a film's etch rate. The functionals' values are def2-TZVPD single points by PySCF 2.15.1, in SMD water unless another continuum is named, on B3LYP-D4's structures, which a learned potential proposed, and with B3LYP-D4's vibrations. Any CCSD(T) is Psi4 1.11's DLPNO, with MP2's correction to the basis limit and ωB97M-V's solvation. The separate reactants are the cluster alone, and the etchant with its waters, each at 1 mol/L but for water, which is pure.", "Against eight measured equilibria, ωB97M-V's net reactions are 28 kJ/mol (109%) too favourable for the four in which HF replaces a borate's OH, and 6 (47%) off on average for the rest."], "members": [{"member": "Ga(OH)₂(H₂O)–PH₂", "ωB97M-V": -54.9, "PBE0-D3(BJ)": -47.9, "r²SCAN-D4": -54.7, "LC-ωPBE-D3(BJ)": -55.5, "CCSD(T)": -52.4, "ωB97M-V in C-PCM": -61.3}, {"member": "Ga(OH)₂(H₂O)–AsH₂", "ωB97M-V": -39.3, "PBE0-D3(BJ)": -33.2, "r²SCAN-D4": -40.7, "LC-ωPBE-D3(BJ)": -42.1, "CCSD(T)": -36.9, "ωB97M-V in C-PCM": -44.6}], "agreement": {"margin": 4.0, "all methods": {"on_each_member's_sign": {"agree": 2, "disagree": 0}, "on_each_pair's_order": {"agree": 1, "disagree": 0}}, "PBE0-D3(BJ) against ωB97M-V": {"on_each_member's_sign": {"agree": 2, "disagree": 0}, "on_each_pair's_order": {"agree": 1, "disagree": 0}, "mean_difference": 6.55, "mean_absolute_difference_as_percent_of_the_mean_size": 13.9, "mean_absolute_difference_in_changes_between_members_as_percent_of_their_mean_size": 5.8}, "r²SCAN-D4 against ωB97M-V": {"on_each_member's_sign": {"agree": 2, "disagree": 0}, "on_each_pair's_order": {"agree": 1, "disagree": 0}, "mean_difference": -0.6, "mean_absolute_difference_as_percent_of_the_mean_size": 1.7, "mean_absolute_difference_in_changes_between_members_as_percent_of_their_mean_size": 10.3}, "LC-ωPBE-D3(BJ) against ωB97M-V": {"on_each_member's_sign": {"agree": 2, "disagree": 0}, "on_each_pair's_order": {"agree": 1, "disagree": 0}, "mean_difference": -1.7, "mean_absolute_difference_as_percent_of_the_mean_size": 3.6, "mean_absolute_difference_in_changes_between_members_as_percent_of_their_mean_size": 14.1}, "CCSD(T) against ωB97M-V": {"on_each_member's_sign": {"agree": 2, "disagree": 0}, "on_each_pair's_order": {"agree": 1, "disagree": 0}, "mean_difference": 2.45, "mean_absolute_difference_as_percent_of_the_mean_size": 5.2, "mean_absolute_difference_in_changes_between_members_as_percent_of_their_mean_size": 0.6}, "ωB97M-V in C-PCM against ωB97M-V": {"on_each_member's_sign": {"agree": 2, "disagree": 0}, "on_each_pair's_order": {"agree": 1, "disagree": 0}, "mean_difference": -5.85, "mean_absolute_difference_as_percent_of_the_mean_size": 12.4, "mean_absolute_difference_in_changes_between_members_as_percent_of_their_mean_size": 7.1}}}]}